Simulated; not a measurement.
{"material": "amorphous SiO₂/largely crystalline HfO₂ with an oxide layer of 75% In and 25% Lu", "family": "dipole layers between amorphous silica and largely crystalline hafnia", "design": {"dopant": "In", "codopant": "Lu", "share": 25}, "added_cations_1e14_per_cm2": {"In": 5.44, "Lu": 1.81}, "method": "Learned potentials made this structure. NEP89 quenched the two films, and PET-MAD relaxed them, and then, with every mass set to 25 u, melted the middle of the stack at 5000 K, held it at 3200 K for 4.5 ps, cooled it to 1400 K in 9 ps and then to 100 K, and relaxed it. r²SCAN at 500 eV (PAW, Γ point, dipole correction) then relaxed it for up to 12 steps, towards 0.12 eV/Å. Atoms tagged 0 stayed where the potentials put them, and those tagged 2 moved as one body. The undoped stacks' and crystalline oxides' values were calculated beforehand in the DFT code, with the same PAW files. A threshold shift is the vacuum step of a blank, which is the same stack with a layer of HfO₂, less this stack's.", "check_against_measurements": "This method missed its check: for six elements, differences between mean shifts were 0.32 V off, where 0.25 was allowed and predicting no change gives 0.44. That supports a large change's direction, and not its size. The other quantities are unchecked. No measured shift was compared for In. No measured shift was compared for Lu.", "limits": "There is no silicon channel, gate metal or fixed charge, and the layer was put at the interface by hand. The potentials have no explicit long-range electrostatics. PET-MAD's energies favour large dipoles more than r²SCAN's do, so it probably exaggerates differences between layers. The slab's free faces can set its gap. The melt's height is fixed by an assumed volume for each oxide, which the added thickness mostly repeats.", "note": "This is one small glass. Its step scatters from glass to glass by 0.6 to 1.2 V, depending on the layer, so only the mean of many is a prediction. A state's shares are as the DFT code divides it among the atoms, and another division would give other shares.", "zero_of_the_shifts": "The blank only adds HfO₂ to HfO₂, which should shift nothing, yet its vacuum step lies 0.26 ± 0.05 V from that of the stack with no layer, for an unknown cause. So the zero of these shifts is unsure by about that much, and those from the blank were mostly more negative than the measured ones. This layer's mean shift is negative from the blank and positive from the stack with no layer, so the calculation doesn't show which way it moves a threshold.", "threshold_shift_of_all_cells_V": {"mean": -0.205, "standard_error": 0.072, "cells": 127, "mean_from_the_stack_with_no_layer": 0.057}, "r2SCAN": {"vacuum_step_hafnia_less_silica_eV": -1.162, "slab_gap_eV": 3.145, "highest_filled_state_shares": {"O": 0.86, "Si": 0.0, "Hf": 0.01, "In": 0.02, "Lu": 0.1}, "lowest_empty_state_shares": {"O": 0.58, "Si": 0.04, "Hf": 0.03, "In": 0.33, "Lu": 0.01}, "threshold_shift_V": -0.009, "largest_force_left_eV_per_angstrom": 0.089, "dopants": {"In": {"effective_coordination_number": 4.49, "oxygen_bond_angstrom": 2.119, "share_of_its_oxygens_on_Si": 0.38, "share_of_its_oxygens_on_Hf": 0.52}, "Lu": {"effective_coordination_number": 5.74, "oxygen_bond_angstrom": 2.224, "share_of_its_oxygens_on_Si": 0.31, "share_of_its_oxygens_on_Hf": 0.54}}, "Si_O_Si_bridges": 43, "oxygens_on_one_Si": 10, "O_O_bonds": 0}, "structure_from_the_learned_potentials": {"cell_angstrom": [10.5, 10.5, 29.0], "elements": "O O O O O Si Si O O O O O O O Si O O Si O O O Si Si Si Si O O Si O O O Si O Si O O O O O O O Si O O O Si O Si O O Si Si O O Si O Si O O Si Si O O O Si O Si O O Si O Si Hf Hf Hf Hf Hf O O O O Hf O O Hf O Hf Hf Hf O O O O Hf O Hf O O O O O O O O O O O O O O O Hf Hf O Hf O Hf O O O Hf O Hf O O O O Hf O Hf O Hf Hf Hf O O O O O O O O O Hf In O In O O O In O In O O Lu O O O O In Lu In O", "tags": "11101111001111100001111010001011000001101101100001000001001011000110000121212121212221212211122211122221221121121221221211112211111121221221221111111111111111111111", "positions_angstrom": [[6.305, 0.388, 13.216], [2.438, 10.271, 10.4], [1.996, 7.741, 10.519], [6.349, 4.383, 5.774], [7.173, 8.813, 9.5], [6.088, 9.307, 13.251], [0.451, 7.452, 11.08], [5.733, 8.676, 11.752], [3.03, 7.819, 6.126], [0.044, 4.913, 8.504], [10.461, 0.42, 9.786], [7.34, 5.357, 13.812], [0.532, 0.602, 12.305], [7.52, 6.814, 11.699], [3.959, 5.078, 13.116], [4.617, 9.996, 6.295], [5.6, 1.878, 5.78], [1.66, 4.864, 8.561], [2.139, 3.711, 7.528], [0.134, 5.856, 11.045], [9.421, 0.904, 14.418], [6.831, 5.424, 12.28], [2.431, 8.91, 9.459], [7.954, 4.515, 6.038], [6.618, 7.814, 10.712], [3.749, 8.804, 8.475], [10.024, 2.492, 7.46], [2.183, 3.877, 5.908], [6.793, 2.415, 9.922], [4.959, 3.397, 7.854], [1.703, 2.263, 10.772], [8.017, 2.832, 10.874], [3.728, 3.622, 5.478], [8.817, 10.15, 6.174], [9.662, 0.844, 5.443], [1.021, 2.878, 5.312], [1.15, 9.013, 8.473], [4.246, 2.478, 10.122], [6.143, 6.725, 9.527], [2.187, 6.271, 7.966], [9.25, 3.168, 9.891], [2.991, 3.239, 10.754], [5.723, 0.973, 8.253], [9.91, 8.353, 10.117], [7.484, 8.626, 13.806], [6.803, 7.678, 8.325], [1.872, 5.429, 5.499], [10.202, 9.527, 8.957], [5.679, 7.827, 7.156], [4.598, 4.988, 14.574], [5.149, 3.364, 6.226], [10.038, 2.383, 5.832], [9.385, 9.998, 7.676], [8.171, 4.303, 7.654], [5.798, 0.552, 6.671], [2.433, 4.543, 9.956], [9.48, 3.697, 8.402], [8.848, 3.365, 5.292], [7.51, 4.179, 11.568], [4.233, 8.568, 6.961], [9.921, 1.567, 13.005], [8.622, 1.832, 12.016], [7.244, 10.468, 6.291], [8.555, 5.945, 5.522], [9.135, 7.288, 6.241], [3.241, 3.754, 12.301], [5.443, 2.355, 9.039], [8.223, 7.359, 7.6], [0.26, 7.228, 6.419], [1.817, 6.752, 6.454], [8.934, 8.699, 5.44], [1.178, 0.726, 10.808], [0.93, 1.416, 23.272], [5.146, 4.867, 19.523], [3.525, 3.166, 22.187], [10.33, 8.594, 19.554], [8.773, 6.666, 22.164], [3.817, 3.19, 20.04], [2.408, 4.914, 21.891], [7.627, 6.684, 15.995], [7.653, 4.916, 21.879], [9.968, 10.027, 16.089], [4.896, 3.17, 23.66], [7.338, 10.16, 23.697], [6.19, 1.414, 23.283], [8.95, 10.193, 20.053], [3.526, 6.667, 22.184], [7.742, 3.093, 18.191], [8.771, 10.165, 22.163], [2.082, 3.163, 23.708], [9.119, 1.378, 17.959], [3.932, 4.976, 17.925], [6.473, 4.64, 17.565], [6.19, 4.915, 23.28], [10.14, 3.165, 23.639], [0.934, 4.913, 23.274], [2.588, 5.98, 13.121], [2.45, 7.009, 16.11], [6.491, 1.426, 17.967], [4.935, 1.422, 21.702], [4.935, 8.416, 21.7], [7.339, 6.666, 23.695], [2.08, 6.666, 23.7], [6.237, 10.174, 19.795], [7.654, 8.415, 21.876], [10.182, 1.419, 21.682], [5.835, 2.711, 15.102], [8.951, 3.119, 20.011], [10.183, 8.42, 21.684], [7.739, 10.218, 16.176], [3.756, 10.105, 20.074], [6.192, 8.413, 23.279], [6.369, 4.497, 15.486], [7.338, 3.167, 23.697], [0.934, 8.417, 23.271], [6.362, 6.544, 19.611], [3.523, 10.169, 22.183], [4.894, 10.169, 23.655], [3.83, 6.693, 20.005], [2.079, 10.166, 23.704], [2.573, 10.008, 18.299], [9.358, 6.745, 19.843], [5.037, 1.447, 19.541], [1.254, 3.184, 16.442], [10.141, 6.667, 23.638], [4.894, 6.667, 23.66], [0.974, 3.001, 19.482], [5.225, 8.355, 19.583], [1.25, 10.369, 16.797], [2.802, 6.699, 17.968], [3.996, 8.516, 17.964], [10.354, 4.777, 19.554], [8.771, 3.166, 22.164], [10.285, 1.448, 19.616], [2.407, 1.418, 21.889], [10.182, 4.914, 21.686], [9.097, 4.761, 18.013], [2.409, 8.419, 21.89], [4.933, 4.92, 21.701], [1.53, 8.117, 18.743], [10.138, 10.171, 23.637], [7.654, 1.415, 21.885], [10.475, 5.571, 14.348], [7.656, 10.282, 18.34], [6.457, 8.432, 15.844], [0.276, 7.831, 12.667], [7.222, 1.292, 14.83], [8.187, 3.277, 15.928], [3.556, 1.314, 18.12], [1.029, 10.4, 19.607], [0.881, 4.753, 12.568], [1.394, 5.386, 18.563], [1.442, 7.27, 14.437], [0.053, 3.03, 13.392], [5.211, 5.488, 12.118], [2.524, 3.312, 18.019], [10.226, 8.369, 15.159], [5.045, 8.814, 14.428], [6.322, 3.194, 19.697], [9.373, 9.006, 17.821], [10.152, 3.805, 15.527], [8.86, 7.097, 13.991], [7.824, 6.501, 18.088], [6.685, 8.458, 17.953]]}, "structure_after_r2SCAN": {"cell_angstrom": [10.5, 10.5, 29.0], "elements": "O O O O O Si Si O O O O O O O Si O O Si O O O Si Si Si Si O O Si O O O Si O Si O O O O O O O Si O O O Si O Si O O Si Si O O Si O Si O O Si Si O O O Si O Si O O Si O Si Hf Hf Hf Hf Hf O O O O Hf O O Hf O Hf Hf Hf O O O O Hf O Hf O O O O O O O O O O O O O O O Hf Hf O Hf O Hf O O O Hf O Hf O O O O Hf O Hf O Hf Hf Hf O O O O O O O O O Hf In O In O O O In O In O O Lu O O O O In Lu In O", "tags": "11101111001111100001111010001011000001101101100001000001001011000110000121212121212221212211122211122221221121121221221211112211111121221221221111111111111111111111", "positions_angstrom": [[6.137, 0.679, 13.013], [2.393, 10.256, 10.439], [1.952, 7.722, 10.472], [6.349, 4.383, 5.774], [7.134, 8.886, 9.426], [5.926, 9.598, 13.071], [0.379, 7.472, 10.968], [5.586, 8.885, 11.596], [3.03, 7.819, 6.126], [0.044, 4.913, 8.504], [10.446, 0.412, 9.792], [7.216, 5.473, 13.665], [0.425, 0.701, 12.296], [7.411, 7.002, 11.671], [3.841, 5.228, 12.962], [4.617, 9.996, 6.295], [5.6, 1.878, 5.78], [1.66, 4.864, 8.561], [2.139, 3.711, 7.528], [0.017, 5.901, 10.953], [9.268, 1.112, 14.332], [6.72, 5.558, 12.135], [2.425, 8.915, 9.461], [7.954, 4.515, 6.038], [6.515, 7.972, 10.658], [3.749, 8.804, 8.475], [10.024, 2.492, 7.46], [2.183, 3.877, 5.908], [6.744, 2.466, 9.91], [4.959, 3.397, 7.854], [1.688, 2.266, 10.764], [7.951, 2.952, 10.828], [3.728, 3.622, 5.478], [8.817, 10.15, 6.174], [9.662, 0.844, 5.443], [1.021, 2.878, 5.312], [1.15, 9.013, 8.473], [4.195, 2.46, 10.099], [6.09, 6.797, 9.534], [2.187, 6.271, 7.966], [9.234, 3.171, 9.882], [2.969, 3.247, 10.76], [5.723, 0.973, 8.253], [9.827, 8.331, 10.011], [7.316, 8.908, 13.62], [6.803, 7.678, 8.325], [1.872, 5.429, 5.499], [10.202, 9.527, 8.957], [5.679, 7.827, 7.156], [4.457, 5.311, 14.432], [5.149, 3.364, 6.226], [10.038, 2.383, 5.832], [9.385, 9.998, 7.676], [8.171, 4.303, 7.654], [5.798, 0.552, 6.671], [2.411, 4.552, 9.96], [9.48, 3.697, 8.402], [8.848, 3.365, 5.292], [7.462, 4.378, 11.375], [4.233, 8.568, 6.961], [9.834, 1.726, 12.944], [8.502, 1.991, 12.01], [7.244, 10.468, 6.291], [8.555, 5.945, 5.522], [9.135, 7.288, 6.241], [3.255, 3.798, 12.276], [5.405, 2.35, 9.035], [8.223, 7.359, 7.6], [0.26, 7.228, 6.419], [1.817, 6.752, 6.454], [8.934, 8.699, 5.44], [1.144, 0.742, 10.827], [0.792, 1.736, 22.963], [5.044, 5.177, 19.235], [3.387, 3.486, 21.878], [10.238, 8.911, 19.265], [8.635, 6.986, 21.855], [3.678, 3.516, 19.73], [2.271, 5.235, 21.583], [7.427, 6.95, 15.76], [7.516, 5.237, 21.57], [9.81, 10.238, 15.847], [4.758, 3.49, 23.352], [7.2, 10.48, 23.388], [6.052, 1.734, 22.974], [8.84, 10.507, 19.764], [3.388, 6.988, 21.876], [7.614, 3.365, 17.947], [8.633, 10.486, 21.854], [1.944, 3.484, 23.399], [8.991, 1.657, 17.685], [3.864, 5.298, 17.588], [6.398, 4.968, 17.398], [6.052, 5.236, 22.972], [10.002, 3.486, 23.33], [0.797, 5.233, 22.965], [2.445, 6.08, 12.927], [2.337, 7.317, 15.834], [6.354, 1.731, 17.703], [4.797, 1.742, 21.393], [4.798, 8.736, 21.391], [7.201, 6.986, 23.386], [1.943, 6.986, 23.392], [6.099, 10.488, 19.533], [7.517, 8.735, 21.567], [10.044, 1.739, 21.373], [5.616, 2.992, 14.932], [8.829, 3.449, 19.701], [10.045, 8.74, 21.375], [7.541, 10.477, 15.963], [3.613, 10.413, 19.756], [6.054, 8.733, 22.97], [6.175, 4.772, 15.326], [7.2, 3.487, 23.388], [0.796, 8.737, 22.963], [6.251, 6.852, 19.376], [3.386, 10.489, 21.875], [4.756, 10.489, 23.347], [3.706, 7.013, 19.69], [1.942, 10.486, 23.396], [2.456, 10.314, 17.95], [9.243, 7.037, 19.526], [4.888, 1.753, 19.245], [1.134, 3.467, 16.187], [10.003, 6.987, 23.329], [4.756, 6.988, 23.351], [0.853, 3.308, 19.169], [5.092, 8.664, 19.3], [1.11, 10.61, 16.474], [2.707, 7.007, 17.681], [3.907, 8.83, 17.634], [10.256, 5.079, 19.243], [8.634, 3.487, 21.855], [10.173, 1.757, 19.32], [2.269, 1.738, 21.58], [10.045, 5.234, 21.377], [9.065, 5.029, 17.631], [2.272, 8.74, 21.582], [4.795, 5.241, 21.392], [1.433, 8.425, 18.456], [10.0, 10.492, 23.329], [7.516, 1.735, 21.577], [10.286, 5.784, 14.199], [7.519, 10.579, 18.094], [6.254, 8.713, 15.652], [0.157, 7.976, 12.499], [7.026, 1.578, 14.658], [7.977, 3.489, 15.727], [3.422, 1.624, 17.805], [0.907, 10.718, 19.258], [0.751, 4.855, 12.506], [1.316, 5.697, 18.302], [1.268, 7.465, 14.212], [-0.034, 3.173, 13.317], [5.107, 5.614, 11.958], [2.433, 3.638, 17.724], [10.046, 8.567, 14.949], [4.862, 9.127, 14.231], [6.187, 3.48, 19.449], [9.211, 9.252, 17.579], [9.939, 4.111, 15.472], [8.656, 7.318, 13.804], [7.734, 6.809, 17.843], [6.571, 8.742, 17.74]]}, "run_times": ["melt and quench of 2 cells with the learned potential PET-MAD, 64 runs (164 atoms): 2,206 to 5,253 s each on 4 vCPUs (AMD EPYC, Intel Xeon).", "r²SCAN relaxation, 128 runs (164 atoms): 121 to 874 s each on 16 vCPUs (AMD EPYC, Intel Xeon).", "HSE06 single point, 4 runs (164 atoms): 380 to 559 s each on 16 vCPUs (AMD EPYC)."]}